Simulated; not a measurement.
{"formula": "FeRuP", "space_group": "P4/nmm", "property": "electric field gradients and quadrupole couplings", "method": {"name": "r²SCAN", "program": "dft", "known_error": "In our tests on 74 crystals, none a known magnet or with a U, 83 quadrupole couplings lay typically 10% from the measured ones, but small ones can be far off, and in four salts with nearly degenerate d orbitals Fe's Mössbauer splittings were mostly 1.6 to 3 times too large."}, "notes": ["The gradients are for atoms at rest. Vzz is the tensor's principal value of largest size. A coupling is the size of eQVzz/h, for the isotope's tabulated quadrupole moment Q (Stone, IAEA, INDC(NDS)-0833, 2021).", "The gradients are those of the magnetic state, whose order, uneven filling of the orbitals or slight distortion can give a site a gradient or an asymmetry that the structure's symmetry forbids. Where it makes a site's atoms differ, the largest is given. An NQR line leaves out the hyperfine field of that order, which would split it.", "The remaining notes are on the crystal's structure and ground state.", "r²SCAN puts the magnetic metals Cr, Fe and Co too low in energy beside many of their compounds, so one that has been made can seem unstable, most of all where that element is among its competing phases.", "In square sheets of Fe in tetrahedra, r²SCAN gives moments that are too large, and often a gap. Real crystals with such sheets are mostly metals, with smaller moments or, as in FeSe and LiFeAs, no magnetic order.", "r²SCAN can give a metal moments that are too large, or that the real one lacks, and can choose the wrong order."], "caution": "Some of these results are doubtful; see the notes after them.", "structure": {"origin_choice": 2, "cell": {"a": 3.481, "c": 6.068}, "sites": [["Fe", "2a", 0.75, 0.25, 0], ["Ru", "2c", 0.25, 0.25, 0.3562], ["P", "2c", 0.25, 0.25, 0.7289]], "relaxed_in": "r²SCAN", "starting_structure": "a calculated one from the Alexandria database"}, "values": {"sites": {"Fe": {"Vzz_1e21_V_per_m2": 2.73, "asymmetry": 0.0}, "Ru": {"Vzz_1e21_V_per_m2": -1.57, "asymmetry": 0.0, "Vzz_axis": "along c (towards a neighbouring P)", "isotope": "101Ru", "quadrupole_coupling_size_MHz": 17.5, "highest_NQR_line_MHz": 5.24}, "P": {"Vzz_1e21_V_per_m2": -1.2, "asymmetry": 0.0}}}, "ground_state": {"method": "r²SCAN", "program": "dft", "energy_above_hull_meV_per_atom": 14, "magnetic_order": "antiferromagnetic"}, "notes_on_the_results": {"notes": ["By Löwdin's projections, Ru's d orbitals hold 7.52 electrons, and dxy + dx²−y² − (dxz + dyz)/2 − dz² is +0.14, with z along the axis of Vzz. These counts move charge from anions to cations, so they compare only between sites with like neighbours, and to about 0.03 electron. A positive imbalance makes Vzz more positive, but uneven p orbitals, which aren't counted, often outweigh it.", "At Fe and P, a coarser mesh of k-points may change the gradient by up to a quarter, or by 0.04 × 10²¹ V/m² where it is small."]}, "run_times": {"this_property": ["r²SCAN single point with electric field gradients, 2 runs (12 atoms, spin-polarised): 13 s (588 k-points) and 29 s (1,296 k-points) on 16 vCPUs (Intel Xeon).", "r²SCAN single point (12 atoms, 588 k-points, spin-polarised): 18 s on 16 vCPUs (Intel Xeon).", "Together these used 16 vCPU-minutes."]}}